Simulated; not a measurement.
{"formula": "CuMg30NiO32", "space_group": "P4/mmm", "property": "magnetic ground state among collinear orders", "method": {"name": "r²SCAN+U (U = 2.4 eV on Ni)", "program": "dft", "known_error": "On oxides and halides with a U in our tests, it told rightly whether a magnet has a net moment or is an antiferromagnet in 158 of 184, missed measured ordered moments by 0.3 μB on average, and gave an order to 10 of 11 that really have none. Its competing phases and elements may have used any of our builds. Put on one zero, their energies agreed within 0.13 meV per atom in nine of ten, but about one magnetic run in fifty ended in another state."}, "notes": ["The moments are spins alone, and a site's is that within a sphere whose radius is about 0.4 of its atom's shortest bond.", "A label such as O1 counts that element's sites, in the structure's order.", "r²SCAN binds monovalent Cu in oxides too weakly against divalent Cu and the metal, by about 0.1 eV for each Cu atom in our test against measurement. So it makes Cu₂O unstable against CuO and Cu, though the real one is stable."], "caution": "Some of these results are doubtful; see the notes after them.", "structure": {"cell": {"a": 8.426, "c": 8.375}, "sites": [["Cu", "1a", 0, 0, 0], ["Mg", "1b", 0, 0, 0.5], ["Mg", "1d", 0.5, 0.5, 0.5], ["Mg", "2e", 0, 0.5, 0.5], ["Mg", "2f", 0, 0.5, 0], ["Mg", "4j", 0.25, 0.25, 0], ["Mg", "4k", 0.2499, 0.2499, 0.5], ["Mg", "8s", 0.251, 0, 0.248], ["Mg", "8t", 0.2507, 0.5, 0.2492], ["Ni", "1c", 0.5, 0.5, 0], ["O", "2g", 0, 0, 0.2426], ["O", "2h", 0.5, 0.5, 0.2517], ["O", "4i", 0, 0.5, 0.2512], ["O", "4l", 0.2572, 0, 0], ["O", "4m", 0.2478, 0, 0.5], ["O", "4n", 0.2496, 0.5, 0], ["O", "4o", 0.2499, 0.5, 0.5], ["O", "8r", 0.2498, 0.2498, 0.2498]], "relaxed_in": "r²SCAN+U (U = 2.4 eV on Ni)", "starting_structure": "a calculated one from the Materials Project"}, "values": {"magnetic_order": "ferrimagnetic", "kind_of_order_is_decided_in_this_method": false, "net_moment_μB_per_formula_unit": 1.0, "magnetisation_T": 0.02, "site_moments_μB": {"Cu": -0.69, "Ni": 1.69, "O1": -0.09, "O2": 0.04, "O6": 0.04}, "list_of_orders": [{"order": "spins opposed in all of the Cu–Ni pairs at 5.96 Å and all of the Cu–Cu pairs at 8.38 Å", "energy_meV_per_magnetic_atom": -0.2}, {"order": "the ground state's order (spins opposed in all of the Cu–Ni pairs at 5.96 Å and none of the Cu–Cu pairs at 8.38 Å)", "energy_meV_per_magnetic_atom": -0.2}, {"order": "spins opposed in half of the Cu–Ni pairs at 5.96 Å and all of the Cu–Cu pairs at 8.38 Å", "energy_meV_per_magnetic_atom": -0.1}, {"order": "parallel spins", "energy_meV_per_magnetic_atom": 0}]}, "ground_state": {"method": "r²SCAN+U", "program": "dft", "energy_above_hull_meV_per_atom": 10}, "notes_on_the_results": {"notes": ["By their coarse meshes of k-points, the list's energies can be several meV off.", "The lowest orders that were compared lie within 1 meV per magnetic atom of each other, so in this method the crystal would order only below about 10 K, if at all, unless other pairs of spins couple more strongly.", "The magnetic order is undecided, since the lowest states are too close to rank with confidence. One of them has opposed spins and no net moment, and the values are for another. Spins are opposed in all of the Cu–Ni pairs at 5.96 Å and in none of the Cu–Cu pairs at 8.38 Å.", "This is the lowest state found from seven collinear starts. The list's distances and energies, per Cu or Ni atom, are from rougher runs with fewer k-points, on the structure relaxed from parallel spins. With the full k-points, and relaxed only where that promised a gain, this state lies 0.2 meV per Cu or Ni atom below parallel spins. Relaxing this order promised next to no gain, so its structure is the one to which the parallel start relaxed. The list leaves out further states, from −0.1 up.", "The crystal has moments on Cu, which has no U, and in our tests on such compounds the gap in r²SCAN+U was typically a third of HSE06's."]}}